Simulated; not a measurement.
{"formula": "C10H8CoN6O4S2", "space_group": "P-1", "property": "surface energy and band edges", "of": {"face": "(1 1 1)", "terminations": ["H (out of CHN), with H at 0.70 Å and C at 1.03 Å beneath it as cut", "H, with CHO at 0.48 Å, CN (out of CHN) at 0.77 Å and CHN at 1.34 Å beneath it as cut"]}, "method": {"name": "r²SCAN+rVV10 on a slab, with HSE06 for the band edges that are marked so", "program": "dft", "known_error": "Magnets with a gap are untested, and on ten faces of other crystals ionisation energies were on average 0.8 eV too low in r²SCAN and 0.4 eV off in HSE06, and up to 1.7 and 1.1 too low."}, "notes": ["The slab was started in the crystal's magnetic order, and no other was tried at the face.", "Layers, chains or molecules can stay where the learned potential left them, with forces under the limit, so the outer atoms' moves are unsure.", "The moments are sizes, for each element's outermost atoms, however deep those lie. Each is within a sphere whose radius is about 0.4 of its atom's shortest bond, so a change in that bond at the face changes the value by that alone.", "The cut isn't flat, but goes round some atoms.", "The cut breaks 1.5 Co–O (2.10 Å) bonds per nm², for the two new faces together.", "The slab's two sides differ, so its energy and stress are their means, and any pair of numbers is in the order of the terminations.", "The slab's atoms weren't shaken in DFT, so any distortion that orders the orbitals at the face may have been missed. In our tests with a U on six faces whose ions have a choice of orbitals, shaking lowered two surface energies, by 12 and 23%.", "The slab is bare and stoichiometric. A learned potential (PET-OMat) chose its cut and starting positions, from which r²SCAN+rVV10 relaxed it, with its middle held. A reconstruction may have been missed.", "The remaining notes are on the crystal's structure and ground state.", "Without a U, the gap in r²SCAN+rVV10 of a compound with moments on an open d shell can be several times too narrow.", "r²SCAN+rVV10 can choose the wrong magnetic order, or give one to a crystal that really has none."], "structure": {"cell": {"a": 6.831, "b": 6.985, "c": 7.998, "alpha": 83.85, "beta": 65.76, "gamma": 75.52}, "sites": [["Co", "1a", 0, 0, 0], ["C", "2i", 0.1689, 0.2953, 0.6756], ["C", "2i", 0.1898, 0.9072, 0.5187], ["C", "2i", 0.1962, 1.0053, 0.3597], ["C", "2i", 0.3402, 0.5448, 0.9332], ["C", "2i", 0.4261, 0.3526, 0.9655], ["O", "2i", 0.0121, 0.181, 0.1867], ["O", "2i", 0.3375, 0.8769, 0.9367], ["N", "2i", 0.0064, 0.0957, 0.3411], ["N", "2i", 0.0874, 0.2102, 0.8132], ["N", "2i", 0.4145, 0.6924, 0.9681], ["H", "2i", 0.2159, 0.5877, 0.8771], ["H", "2i", 0.3361, 0.8318, 0.5414], ["H", "2i", 0.3479, 0.0172, 0.2449], ["H", "2i", 0.3681, 0.2308, 0.9436], ["S", "2i", 0.2848, 0.4081, 0.4873]], "relaxed_in": "r²SCAN+rVV10", "starting_structure": "a measured one from the Crystallography Open Database", "slab": {"atoms": 248, "thickness_A": 20.4, "surface_cell": {"a": 8.11, "b": 16.7, "gamma": 77.5}}}, "values": {"mean_surface_energy_J_per_m2": 0.24, "ionisation_energy_eV": [5.24, 4.55], "electron_affinity_eV": [4.29, 3.6], "ionisation_energy_hse06_eV": [5.89, 5.2], "electron_affinity_hse06_eV": [3.97, 3.28], "mean_tensile_surface_stress_averaged_over_directions_N_per_m": 0.1, "outer_atoms_move_out_from_slab_middle_A": [{"H": -0.07}, {"H": 0.2}], "moment_within_spheres_of_topmost_atoms_μB": [{"Co": 2.41}, {"Co": 2.49}], "their_moment_within_spheres_in_the_crystal_μB": [{"Co": 2.48}, {"Co": 2.48}]}, "ground_state": {"method": "r²SCAN+rVV10", "program": "dft", "energy_above_hull_meV_per_atom": 480, "magnetic_order": "antiferromagnetic"}, "run_times": {"this_property": ["The learned potential PET-OMat, first guess at the structure, which DFT may not use (62 atoms): 22 s on 4 vCPUs (Intel Xeon).", "The learned potential PET-OMat, screening and relaxations of candidate slabs, 6 runs: from 8 s (at most 96 atoms) to 29 min (at most 200 atoms, 9 faces) on 16 vCPUs (AMD EPYC), summing to 62 min.", "r²SCAN+rVV10 relaxation in a fixed cell, 6 runs (spin-polarised, cell with vacuum): from 12 min (248 atoms, 8 k-points, 7 steps) to 25 min (186 atoms, 8 k-points, 10 steps) on 16 vCPUs (Intel Xeon), summing to 1.7 h.", "r²SCAN+rVV10 single point, 14 runs (spin-polarised): from 71 s (62 atoms, 60 k-points) to 60 min (310 atoms, 9 k-points, cell with vacuum) on 16 vCPUs (Intel Xeon), summing to 3.1 h.", "r²SCAN+rVV10 single point with band energies, 5 runs (spin-polarised): from 21 s (62 atoms, 12 k-points, bands at 1 k-point) to 43 min (310 atoms, 9 k-points, bands at 14 k-points, cell with vacuum) on 16 vCPUs (Intel Xeon), summing to 92 min.", "HSE06 single point with band energies (62 atoms, 12 k-points, bands at 7 k-points, spin-polarised): 2.0 min on 32 vCPUs (AMD EPYC).", "HSE06 single point, 2 runs (186 atoms, spin-polarised, cell with vacuum): 8.9 min (3 k-points) and 22 min (4 k-points) on 32 vCPUs (Intel Xeon).", "HSE06 single point (186 atoms, 2 k-points, spin-polarised, cell with vacuum): 20 min on 16 vCPUs (Intel Xeon).", "Together these used 141 vCPU-hours.", "These runs were for 3 cuts of its faces together."]}}